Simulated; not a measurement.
{"formula": "NiSb2O6", "space_group": "P4_2/mnm", "property": "surface energy and band edges", "of": {"face": "(0 0 1)", "termination": "half a plane of NiO2, with SbO2 at 1.58 Å beneath it as cut"}, "method": {"name": "r²SCAN+U (U = 2.4 eV on Ni) on a slab, with HSE06 for the band edges that are marked so", "program": "dft", "known_error": "Magnets with a gap are untested, and on ten faces of other crystals ionisation energies were on average 0.8 eV too low in r²SCAN and 0.4 eV off in HSE06, and up to 1.7 and 1.1 too low. No slab in those tests had a U."}, "notes": ["The slab was started in the crystal's magnetic order, and no other was tried at the face.", "The moments are sizes, for each element's outermost atoms, however deep those lie. Each is within a sphere whose radius is about 0.4 of its atom's shortest bond, so a change in that bond at the face changes the value by that alone.", "The cut leaves half of one plane on each side, and a face that ends in a whole plane can have very different values.", "The cut breaks 13.8 Ni–O (2.04 to 2.06 Å) and 9.2 Sb–O (2.00 Å) bonds per nm², for the two new faces together.", "With a U, the d or f electrons at a face may have several states, and no other was sought.", "The slab is bare and stoichiometric. A learned potential (PET-OMat) chose its cut and starting positions, from which r²SCAN+U relaxed it, with its middle held. A reconstruction may have been missed.", "The values leave out spin–orbit coupling.", "The remaining notes are on the crystal's structure and ground state.", "In our tests on oxides of divalent Mn or Ni, the gap in r²SCAN with a U was mostly too narrow, by up to 1.8 eV.", "r²SCAN+U can choose the wrong magnetic order, or give one to a crystal that really has none."], "caution": "Some of these results are doubtful; see the notes after them.", "values": {"surface_energy_J_per_m2": 1.77, "ionisation_energy_eV": 7.3, "electron_affinity_eV": 5.36, "ionisation_energy_hse06_eV": 7.98, "electron_affinity_hse06_eV": 5.13, "gap_at_face_eV": 1.94, "tensile_surface_stress_averaged_over_directions_N_per_m": -0.6, "outer_atoms_move_out_from_slab_middle_A": {"Ni": 0.07, "O": 0.11}, "moment_within_spheres_of_topmost_atoms_μB": {"Ni": 1.58}, "their_moment_within_spheres_in_the_crystal_μB": {"Ni": 1.71}}, "structure": {"cell": {"a": 4.661, "c": 9.256}, "sites": [["Ni", "2a", 0, 0, 0], ["Sb", "4e", 0, 0, 0.3323], ["O", "4f", 0.3097, 0.3097, 0], ["O", "8j", 0.302, 0.302, 0.3284]], "relaxed_in": "r²SCAN+U (U = 2.4 eV on Ni)", "starting_structure": "a calculated one from the Materials Project", "slab": {"atoms": 108, "thickness_A": 27.8, "surface_cell": {"a": 4.66, "b": 9.32, "gamma": 90.0}}}, "ground_state": {"method": "r²SCAN+U", "program": "dft", "energy_above_hull_meV_per_atom": 0, "magnetic_order": "antiferromagnetic"}, "notes_on_the_results": {"notes": ["Relaxing forms new Ni–O bonds of 1.88 Å in place of severed ones.", "It moves O atoms by up to 1.8 Å, so the values are of a face that has rearranged, and may no longer end as it was cut."]}, "run_times": {"this_property": ["The learned potential PET-OMat, first guess at the structure, which DFT may not use (36 atoms): 9 s on 4 vCPUs (Intel Xeon).", "The learned potential PET-OMat, screening and relaxations of candidate slabs, 4 runs: from 63 s (at most 96 atoms, 1 face) to 9.2 min (at most 200 atoms, 8 faces) on 16 vCPUs, summing to 15 min.", "r²SCAN+U relaxation in a fixed cell, 6 runs (spin-polarised, cell with vacuum): from 79 s (72 atoms, 8 k-points, 5 steps) to 9.6 min (216 atoms, 6 k-points, 6 steps) on 16 vCPUs, summing to 19 min.", "r²SCAN+U single point, 12 runs (spin-polarised): from 16 s (36 atoms, 45 k-points) to 7.7 min (216 atoms, 12 k-points, cell with vacuum) on 16 vCPUs, summing to 25 min.", "r²SCAN+U single point with band energies, 4 runs (spin-polarised): from 16 s (36 atoms, 45 k-points, bands at 1 k-point) to 14 min (216 atoms, 12 k-points, bands at 12 k-points, cell with vacuum) on 16 vCPUs (AMD EPYC), summing to 23 min.", "HSE06 single point with band energies (36 atoms, 45 k-points, bands at 3 k-points, spin-polarised): 3.1 min on 32 vCPUs (Intel Xeon).", "HSE06 single point, 3 runs (spin-polarised, cell with vacuum): from 4.7 min (72 atoms, 6 k-points) to 30 min (144 atoms, 4 k-points) on 16 vCPUs, summing to 45 min.", "Together these used 35 vCPU-hours.", "These runs were for 3 cuts of its faces together."]}}